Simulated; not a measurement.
{"formula": "NiIr5", "space_group": "Cmmm", "property": "magnetic ordering temperature, exchange couplings and magnons", "method": {"name": "r²SCAN linear response, with a classical Monte Carlo", "program": "The DFT code and UppASD 6.0.2"}, "notes": ["The spins are turned slightly, with all the electrons free to relax, and the energy is mapped on E = −Σ J e·e over pairs of unit vectors, so a positive J favours parallel spins.", "The model leaves out anisotropy, which can hold a collinear order against a small gain.", "The Curie–Weiss temperature is much rougher than an ordering temperature, and can have the wrong sign where couplings compete.", "A coupling's neighbours are the number of such pairs that an atom of its first site has, on average.", "An element's sites are numbered as they come in the structure.", "The values leave out spin–orbit coupling.", "The remaining notes are on the crystal's structure and ground state.", "r²SCAN can give a metal moments that are too large, or that the real one lacks, and can choose the wrong order."], "caution": "Some of these results are doubtful; see the notes after them.", "structure": {"cell": {"a": 3.813, "b": 11.397, "c": 3.793}, "sites": [["Ni", "2a", 0, 0, 0], ["Ir", "2c", 0.5, 0, 0.5], ["Ir", "4i", 0, 0.3311, 0], ["Ir", "4j", 0, 0.1636, 0.5]], "relaxed_in": "r²SCAN", "starting_structure": "a calculated one from the Alexandria database"}, "values": {"curie_temperature_K": null, "mean_field_temperature_K": null, "curie_weiss_temperature_K": 94, "model_keeps_the_order": false, "magnon_bandwidth_meV": null, "mean_spins_with_what_they_induce_μB": {"Ni": 1.14, "Ir1": 0.32}, "chief_couplings": [{"pair": "Ni–Ir1", "distance_Å": 2.69, "neighbours": 4, "J_meV": 11.1}, {"pair": "Ni–Ir1", "distance_Å": 8.06, "neighbours": 4, "J_meV": -0.7}, {"pair": "Ni–Ir1", "distance_Å": 8.06, "neighbours": 4, "J_meV": -0.2}, {"pair": "Ni–Ni", "distance_Å": 3.79, "neighbours": 2, "J_meV": -1.9}, {"pair": "Ni–Ni", "distance_Å": 3.81, "neighbours": 2, "J_meV": -1.6}, {"pair": "Ni–Ni", "distance_Å": 5.38, "neighbours": 4, "J_meV": 2.1}, {"pair": "Ni–Ni", "distance_Å": 7.11, "neighbours": 8, "J_meV": 0.6}, {"pair": "Ni–Ni", "distance_Å": 8.07, "neighbours": 4, "J_meV": -1.4}, {"pair": "Ir1–Ir1", "distance_Å": 3.79, "neighbours": 2, "J_meV": -0.7}, {"pair": "Ir1–Ir1", "distance_Å": 3.81, "neighbours": 2, "J_meV": -0.44}]}, "ground_state": {"method": "r²SCAN", "program": "dft", "energy_above_hull_meV_per_atom": 49, "magnetic_order": "ferromagnetic", "kind_of_order_is_decided_in_this_method": false}, "notes_on_the_results": {"notes": ["In this calculation it is a metal. The moment on Ir3 (0.15 μB) counts as induced, and not as a spin. Induced moments are by Hirshfeld's partitioning.", "All of one atom's couplings add up to: Ni +44.9, Ir1 +39.1 meV. The model fades them out between 12 and 24 Å, and each sum is of the faded ones, though the chief couplings are given whole.", "Cooled in UppASD, the model ends in a spiral or canted state, 0.90 meV per spin below this order. That gain is 4.1% of the cooled state's energy. In that state the Ni–Ni pairs at 7.11 Å that are parallel in this order have a mean cosine of −0.90, and the Ni–Ni pairs at 8.07 Å that are parallel in this order have a mean cosine of −0.90.", "In a classical Monte Carlo (UppASD) the cooled state orders at 87 K, against 169 K in mean field. Since that state isn't the collinear order that was calculated, neither of its temperatures is given as a value. Couplings from small turns may not hold so far from the calculated order, so they suggest only that turning some spins would lower it. In one direction its order has next to no stiffness, since its layers or chains are hardly coupled or since couplings cancel, and a lone layer or chain of such spins never quite orders. So the Monte Carlo's figure is only an estimate: the temperature at which the order spreads across the finite sample that was simulated, or across one of its layers. Whether and where the real crystal orders would depend on its anisotropy and on quantum fluctuations, which are left out.", "The response is on a k-mesh of 972 points, with a smearing of 0.1 eV.", "A metal's distant couplings converge slowly. In our test on 142 metals of up to 16 atoms, by the force theorem, a k-mesh 1.5 times as fine, with the couplings faded out by 36 Å, changed the mean-field temperature by a median 1%. It changed those stiffnesses and magnon speeds that we would give as values by a median 3%, and one in ten by over 14%, and it reversed the order's stability against small turns in 9 of the metals.", "The remaining notes are on the crystal's structure and ground state.", "Another structure of this formula, one from Alexandria in space group Pmmn, lies 11 meV per atom below the crystal.", "The magnetic order is undecided, since the lowest states are too close to rank with confidence."]}, "run_times": {"this_property": ["r²SCAN single point (6 atoms, 200 k-points, spin-polarised, light settings): 10 s on 4 vCPUs (AMD EPYC).", "r²SCAN single point with exchange couplings (6 atoms, 972 k-points, spin-polarised): 13 min on 4 vCPUs (Intel Xeon).", "UppASD, classical Heisenberg Monte Carlo temperature scan with the model's ground state (2 spins and 1,388 couplings per cell, supercells of some thousands of spins): 10 min on 4 vCPUs (Intel Xeon).", "Together these used 93 vCPU-minutes."]}}